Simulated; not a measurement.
{"formula": "Sc5Ga", "space_group": "Cmmm", "property": "orbital make-up of the electronic states", "method": {"name": "r²SCAN, with Löwdin's projections of the states", "program": "our DFT code", "known_error": "In our tests on 61 crystals, our DFT code and VASP agreed within 0.05 eV on a centre and 1 point on a share nine times in ten, but another choice of orbitals often changes a share by 10 to 60% of itself, and typically moves a centre by 0.1 eV, or by 0.3 for an early metal's d and 0.7 for a metal's p."}, "notes": ["Our DFT code projects the states on free atoms' orbitals, made orthogonal by Löwdin's method, and our own script averages over energy, so counts and shares are approximate.", "A shell's centre is the mean energy of the middle 80% of its filled states, over all its element's atoms, and its marks are the means around their 10% and 90% points. Its count includes its share of the bonds, so a formally empty shell has one too.", "Energies are from the Fermi level, and states are counted down to −17 eV. A shell may have gaps between its marks, so its centre is a mean and needn't be a level. Weight in a distant band can pull a mark far out, and the centre too.", "Densities of states are of both spins, and are converged to about 5%, except beside narrow peaks and in dips. Those at the Fermi level are averaged over about 0.1 eV, so beside a steep edge they take in its tail.", "The rest of the states lies in shells that aren't named, such as most elements' outer s, or in no orbital, as between the atoms. Most metals' empty p shells aren't projected on, so their neighbours' counts and shares take in part of that weight.", "The d shell of Sc is wide enough to take in part of the neighbours' states, so its weight in the filled states and at the Fermi level can be too high."], "caution": "The crystal's structure or ground state is in some doubt; see the notes after the results.", "values": {"filled_shells": {"Sc 3d": {"electrons_per_atom": 1.8, "centre_eV": -1.06, "lower_mark_eV": -2.7, "upper_mark_eV": -0.3}, "Ga 4s": {"electrons_per_atom": 1.3, "centre_eV": -6.32, "lower_mark_eV": -7.1, "upper_mark_eV": -3.9}, "Ga 4p": {"electrons_per_atom": 2.9, "centre_eV": -1.91, "lower_mark_eV": -3.5, "upper_mark_eV": -0.7}}, "states_at_the_fermi_level_per_eV_per_atom": 0.55, "mean_states_per_eV_per_atom_in_ranges_from_the_fermi_level": {"−1.5 to 0 eV": 1.04, "−0.3 to 0 eV": 0.67, "0 to 0.3 eV": 1.16, "0 to 1.5 eV": 1.36}, "shares_at_the_fermi_level_percent": {"Sc 3d": 87, "Ga 4p": 4, "the rest": 9}, "states_at_the_fermi_level_per_eV_per_atom_of_its_element": {"Sc 3d": 0.57, "Ga 4s": 0.006, "Ga 4p": 0.13}}, "structure": {"cell": {"a": 4.429, "b": 13.783, "c": 4.422}, "sites": [["Sc", "2a", 0, 0, 0], ["Sc", "4i", 0, 0.3354, 0], ["Sc", "4j", 0, 0.1569, 0.5], ["Ga", "2c", 0.5, 0, 0.5]], "relaxed_in": "r²SCAN", "starting_structure": "a calculated one from the Alexandria database"}, "ground_state": {"method": "r²SCAN", "program": "our DFT code", "energy_above_hull_meV_per_atom": 78, "magnetic_order": "antiferromagnetic"}, "notes_on_the_results": {"notes": ["Within 1.5 eV of the Fermi level the density of states, per eV and atom and averaged over about 0.1 eV, is highest (1.70) at +1.35 eV. Within 1.5 eV of the Fermi level it is lowest (0.50) at −0.05 eV.", "The remaining notes are on the crystal's structure and ground state.", "DFT often gives a metal weak moments that the real one lacks, so this one's may not be real.", "In its magnetic order, a distortion shifts atoms by up to 0.03 Å, which is averaged out in the structure that is given."]}, "run_times": {"this_property": ["Our DFT code, r²SCAN single point with density of states (12 atoms, 324 k-points, 2,048-point k-mesh for the density of states, spin-polarised): 2.2 min on 16 vCPUs (AMD EPYC)."]}}